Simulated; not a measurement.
{"formula": "Hf2Zr7", "space_group": "P-62m", "property": "orbital make-up of the electronic states", "method": {"name": "r²SCAN, with Löwdin's projections of the states", "program": "our DFT code", "known_error": "In our tests on 61 crystals, our DFT code and VASP agreed within 0.05 eV on a centre and 1 point on a share nine times in ten, but another choice of orbitals often changes a share by 10 to 60% of itself, and typically moves a centre by 0.1 eV, or by 0.3 for an early metal's d and 0.7 for a metal's p."}, "notes": ["Our DFT code projects the states on free atoms' orbitals, made orthogonal by Löwdin's method, and our own script averages over energy, so counts and shares are approximate.", "A shell's centre is the mean energy of the middle 80% of its filled states, over all its element's atoms, and its marks are the means around their 10% and 90% points. Its count includes its share of the bonds, so a formally empty shell has one too.", "Energies are from the Fermi level, and states are counted down to −17 eV. A shell may have gaps between its marks, so its centre is a mean and needn't be a level. Weight in a distant band can pull a mark far out, and the centre too.", "Densities of states are of both spins, and are converged to about 5%, except beside narrow peaks and in dips. Those at the Fermi level are averaged over about 0.1 eV, so beside a steep edge they take in its tail.", "The rest of the states lies in shells that aren't named, such as most elements' outer s, or in no orbital, as between the atoms. Most metals' empty p shells aren't projected on, so their neighbours' counts and shares take in part of that weight.", "These states are calculated without spin–orbit coupling, which would split Hf 5d."], "values": {"filled_shells": {"Hf 5d": {"electrons_per_atom": 3.1, "centre_eV": -1.55, "lower_mark_eV": -2.9, "upper_mark_eV": -0.5}, "Zr 4d": {"electrons_per_atom": 3.1, "centre_eV": -1.56, "lower_mark_eV": -2.9, "upper_mark_eV": -0.5}}, "states_at_the_fermi_level_per_eV_per_atom": 1.07, "mean_states_per_eV_per_atom_in_ranges_from_the_fermi_level": {"−1.5 to 0 eV": 1.15, "−0.3 to 0 eV": 0.68, "0 to 0.3 eV": 1.24, "0 to 1.5 eV": 1.42}, "shares_at_the_fermi_level_percent": {"Zr 4d": 78, "Hf 5d": 11, "the rest": 11}, "states_at_the_fermi_level_per_eV_per_atom_of_its_element": {"Hf 5d": 0.53, "Zr 4d": 1.07}}, "structure": {"cell": {"a": 8.736, "c": 3.147}, "sites": [["Hf", "2c", "1/3", "2/3", 0], ["Zr", "1b", 0, 0, 0.5], ["Zr", "3f", 0.3205, 0, 0], ["Zr", "3g", 0.6513, 0, 0.5]], "relaxed_in": "r²SCAN", "starting_structure": "a calculated one from the Alexandria database"}, "ground_state": {"method": "r²SCAN", "program": "our DFT code", "energy_above_hull_meV_per_atom": 54, "magnetic_order": "none"}, "notes_on_the_results": {"notes": ["Within 1.5 eV of the Fermi level the density of states, per eV and atom and averaged over about 0.1 eV, is highest (1.82) at −0.75 eV. It stays above half of that from −1.53 to −0.53 eV, which reaches beyond those 1.5 eV. Within 1.5 eV of the Fermi level it is lowest (0.52) at −0.25 eV."]}, "run_times": {"this_property": ["Our DFT code, r²SCAN single point with density of states (9 atoms, 275 k-points, 1,701-point k-mesh for the density of states): 29 s on 16 vCPUs (AMD EPYC)."]}}